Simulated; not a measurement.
{"formula": "RbAcHgO3", "space_group": "P2_1/m", "property": "spin–orbit splittings at the band edges", "method": {"name": "r²SCAN with spin–orbit coupling", "program": "dft", "known_error": "In our tests on 11 semiconductors with no atom heavier than tellurium, r²SCAN's split-off energies were typically 5% under the measured ones (in Carrier and Wei, arXiv:cond-mat/0403409), while its gaps are usually too narrow, and its spin splittings have had only one test against measurement (Sakano et al., arXiv:1205.3005)."}, "notes": ["The bands, and so the gap, were made self-consistent with spin–orbit coupling, with no atom moved.", "The crystal has an inversion, which with time reversal keeps every level twofold, so no band's spins are split.", "Coordinates of k are in the reciprocal axes of the conventional cell.", "The remaining notes are on the crystal's structure and ground state.", "The gap in r²SCAN is typically 20 to 30% too narrow, by our tests.", "With spin–orbit coupling a gap in r²SCAN is usually too narrow, so it needn't be nearer the real one than the gap without."], "structure": {"cell": {"a": 7.27, "b": 3.95, "c": 9.882, "beta": 103.44}, "sites": [["Rb", "2e", 0.027, 0.25, 0.3354], ["Hg", "2e", 0.2743, 0.25, 0.9972], ["Ac", "2e", 0.4754, 0.25, 0.6631], ["O", "2e", 0.2189, 0.25, 0.7941], ["O", "2e", 0.334, 0.25, 0.2026], ["O", "2e", 0.6633, 0.25, 0.4804]], "relaxed_in": "r²SCAN", "starting_structure": "a calculated one from the Alexandria database"}, "values": {"r²SCAN_gap_without_the_coupling_eV": 2.8, "r²SCAN_gap_with_the_coupling_eV": 2.7, "valence_top_at": "zone-boundary point k = (0, 0, 0.5)", "conduction_bottom_at": "Γ", "valence_spin_splitting_meV": 0, "valence_spin_splitting_coefficient_α_eV_Å": 0, "conduction_spin_splitting_meV": 0, "conduction_spin_splitting_coefficient_α_eV_Å": 0}, "ground_state": {"method": "r²SCAN", "program": "dft", "energy_above_hull_meV_per_atom": 52, "magnetic_order": "none"}, "notes_on_the_results": {"notes": ["Without the coupling, neither edge is a threefold level that lies clear of the other bands, so no split-off energy is given."]}, "run_times": {"this_property": ["r²SCAN+SOC single point with band energies (12 atoms, 36 k-points, with a search for the band edges over many further k-points): 1.9 min on 16 vCPUs (AMD EPYC)."]}}